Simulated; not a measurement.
{"formula": "C10H14MgN4O8", "space_group": "P-1", "property": "electric field gradients and quadrupole couplings", "method": {"name": "r²SCAN+rVV10", "program": "dft", "known_error": "In our tests on 74 crystals, 83 quadrupole couplings of various elements lay typically 10% from the measured ones, and within 25% four times in five, though small ones can be far off."}, "notes": ["The gradients are for atoms at rest. Vzz is the tensor's principal value of largest size. A coupling is the size of eQVzz/h, for the isotope's tabulated quadrupole moment Q (Stone, IAEA, INDC(NDS)-0833, 2021). A site's number counts its element's sites in the structure's order.", "Our tests had no ²H, and no ¹⁴N in a molecule. Where water or a CH₃, NH₃ or NH₄ group turns, a measured coupling is an average, and can be far smaller.", "The remaining notes are on the crystal's structure and ground state.", "In a crystal of molecules, the gap in r²SCAN+rVV10 was typically 35 to 45% narrower than by G₀W₀ in our tests."], "caution": "Some of these results are doubtful; see the notes after them.", "values": {"sites": {"Mg": {"Vzz_1e21_V_per_m2": -1.17, "asymmetry": 0.74, "isotope": "25Mg", "quadrupole_coupling_size_MHz": 5.61, "highest_NQR_line_MHz": 1.55}, "C1": {"Vzz_1e21_V_per_m2": 3.54, "asymmetry": 0.1}, "C2": {"Vzz_1e21_V_per_m2": 2.95, "asymmetry": 0.57}, "C3": {"Vzz_1e21_V_per_m2": 4.17, "asymmetry": 0.15}, "C4": {"Vzz_1e21_V_per_m2": 3.63, "asymmetry": 0.67}, "C5": {"Vzz_1e21_V_per_m2": 4.0, "asymmetry": 0.06}, "O1": {"Vzz_1e21_V_per_m2": -12.6, "asymmetry": 0.83, "isotope": "17O", "quadrupole_coupling_size_MHz": 7.83, "highest_NQR_line_MHz": 2.13}, "O2": {"Vzz_1e21_V_per_m2": -12.4, "asymmetry": 0.62, "isotope": "17O", "quadrupole_coupling_size_MHz": 7.69, "highest_NQR_line_MHz": 2.17}, "O3": {"Vzz_1e21_V_per_m2": -12.7, "asymmetry": 0.52, "isotope": "17O", "quadrupole_coupling_size_MHz": 7.85, "highest_NQR_line_MHz": 2.25}, "O4": {"Vzz_1e21_V_per_m2": -13.2, "asymmetry": 0.88, "isotope": "17O", "quadrupole_coupling_size_MHz": 8.15, "highest_NQR_line_MHz": 2.2}, "N1": {"Vzz_1e21_V_per_m2": -9.89, "asymmetry": 0.07, "Vzz_axis": "at 71° to its shortest bond (to N)", "isotope": "14N", "quadrupole_coupling_size_MHz": 4.89, "highest_NQR_line_MHz": 3.75}, "N2": {"Vzz_1e21_V_per_m2": -10.5, "asymmetry": 0.03, "Vzz_axis": "at 72° to its shortest bond (to N)", "isotope": "14N", "quadrupole_coupling_size_MHz": 5.2, "highest_NQR_line_MHz": 3.94}, "H1": {"Vzz_1e21_V_per_m2": 2.59, "asymmetry": 0.07, "isotope": "2H", "quadrupole_coupling_size_MHz": 0.179, "highest_NQR_line_MHz": 0.138}, "H2": {"Vzz_1e21_V_per_m2": 2.75, "asymmetry": 0.01, "isotope": "2H", "quadrupole_coupling_size_MHz": 0.19, "highest_NQR_line_MHz": 0.143}, "H3": {"Vzz_1e21_V_per_m2": 3.21, "asymmetry": 0.1, "isotope": "2H", "quadrupole_coupling_size_MHz": 0.222, "highest_NQR_line_MHz": 0.172}, "H4": {"Vzz_1e21_V_per_m2": 3.77, "asymmetry": 0.11, "isotope": "2H", "quadrupole_coupling_size_MHz": 0.26, "highest_NQR_line_MHz": 0.203}, "H5": {"Vzz_1e21_V_per_m2": 3.25, "asymmetry": 0.12, "isotope": "2H", "quadrupole_coupling_size_MHz": 0.225, "highest_NQR_line_MHz": 0.175}, "H6": {"Vzz_1e21_V_per_m2": 2.8, "asymmetry": 0.04, "isotope": "2H", "quadrupole_coupling_size_MHz": 0.194, "highest_NQR_line_MHz": 0.147}, "H7": {"Vzz_1e21_V_per_m2": 3.3, "asymmetry": 0.14, "isotope": "2H", "quadrupole_coupling_size_MHz": 0.228, "highest_NQR_line_MHz": 0.179}}}, "structure": {"cell": {"a": 5.192, "b": 7.121, "c": 9.524, "alpha": 80.86, "beta": 90.61, "gamma": 73.73}, "sites": [["Mg", "1a", 0, 0, 0], ["C", "2i", 0.1103, 0.1699, 0.7231], ["C", "2i", 0.1605, 0.6906, 0.2543], ["C", "2i", 0.2868, 0.5185, 0.3494], ["C", "2i", 0.3601, 0.5237, 0.809], ["C", "2i", 0.4662, 0.5934, 0.6843], ["O", "2i", 0.1726, 0.1898, 0.086], ["O", "2i", 0.2091, 0.0265, 0.8216], ["O", "2i", 0.2172, 0.2102, 0.609], ["O", "2i", 0.2616, 0.0314, 0.3656], ["N", "2i", 0.2711, 0.7462, 0.135], ["N", "2i", 0.4893, 0.3576, 0.8963], ["H", "2i", 0.1668, 0.603, 0.843], ["H", "2i", 0.1929, 0.4743, 0.4451], ["H", "2i", 0.2334, 0.143, 0.1871], ["H", "2i", 0.2296, 0.0982, 0.448], ["H", "2i", 0.3114, 0.2381, 0.0348], ["H", "2i", 0.3554, 0.731, 0.6173], ["H", "2i", 0.4498, 0.9492, 0.3771]], "relaxed_in": "r²SCAN+rVV10", "starting_structure": "a measured one from the Crystallography Open Database"}, "ground_state": {"method": "r²SCAN+rVV10", "program": "dft", "energy_above_hull_meV_per_atom": 213, "magnetic_order": "none"}, "notes_on_the_results": {"notes": ["By Löwdin's projections, N1's p orbital along the axis of Vzz holds 1.59 electrons, and the two across it 1.11 each on average; N2's p orbital along the axis of Vzz holds 1.55 electrons, and the two across it 1.08 each on average. These counts move charge from anions to cations, so they compare only between sites with like neighbours, and to about 0.03 electron. In our tests such counts followed large changes of a gradient, but not always those of about 10%.", "Where the asymmetry is near 1, Vzz's sign and axis say little.", "The remaining notes are on the crystal's structure and ground state.", "Its volume ends 7% smaller than in the measured structure from which it began. The calculation leaves out thermal and zero-point expansion."]}, "run_times": {"this_property": ["r²SCAN+rVV10 single point with electric field gradients (37 atoms, 120 k-points): 15 s on 16 vCPUs (Intel Xeon).", "r²SCAN+rVV10 single point (37 atoms, 120 k-points): 20 s on 16 vCPUs (AMD EPYC).", "Together these used 9.3 vCPU-minutes."]}}